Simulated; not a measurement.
{"series": "A molecule breaks one of a surface atom's bonds (the etchant: SF₄; the proton's relay: none; the surface: amorphous SiO₂ with 4.1 OH per nm²; the site: 1; the atom's end groups at first: F; the kind of bond: one to the solid; the earlier steps' gas: HF)", "what_changes": "the number of earlier steps on that atom", "about": "These values are gathered from the members' own records, and the series may have further members that aren't given here. A pair of members is compared in the methods that have both. The methods disagree on it if two put it in opposite orders, each by more than any stated margin, and it's otherwise too close to tell if one is within that margin. Signs are counted likewise. A percentage is null where the mean size is within the margin. Agreement between methods doesn't show that they're right.", "quantities": [{"quantity": "the barrier from the lowest earlier minimum on the surface to the saddle, in eV", "methods_and_checks": ["Plane-wave PAW DFT on slabs in VASP 6.6.1, with no zero-point terms. A learned potential proposed the structures, r²SCAN+rVV10 converged them, and any other method is a single point on those. Where 17 saddles from the same search were set against experiments, mostly for small molecules on silicon and metals, r²SCAN+rVV10's energy from the gas was off by 0.38 eV on average (70% of their mean size), and too low in 16. Against seven measured activation energies of eliminations from silanes, halodisilanes and germanes in the gas, r²SCAN+rVV10 with zero-point terms was off by 0.18 eV on average (8%), and missed our mark on the changes between like reactions (0.28 eV off, or about 100% of their mean size). On those molecules ωB97M-V (7%) and CCSD(T) (5%) met our marks. The highest step of one atom's removal didn't predict the measured activation energies of eight whole etches of Si and SiO₂, and missed our mark. Three of those, all by halogens or their atoms, had a stage for which no path to a stable product was found, and the other five were off by 0.8 eV on average (about 80%). These checks, and any counts of repeated searches, are from calculations in our DFT code, another code. The quickest 26 of 28 steps that were searched afresh in both codes had the same sort of outcome, though in one a search found only a part of the path. Their r²SCAN+rVV10 barriers and other energies differed by a mean 0.018 eV (under 2%), and by at most 0.05 eV but for two reaction energies (0.13 and 0.28 eV), whose searches probably found different products. The other 2 weren't compared. RPBE has no dispersion term, so can put a state that dispersion binds, as it does a large adsorbed molecule, far too high. The methods' agreement is therefore also counted without it. A value “on a cluster” is a hybrid's on the slab, corrected to the named method on a cluster that is cut from it, and so isn't independent of that hybrid's."], "members": [{"member": "0, (*O)₃SiF, bond to *O (a back bond)", "note": "Its own record lists a doubt. It counts from a form of the surface 0.25 eV below the prepared one.", "r²SCAN+rVV10": 0.91, "CCSD(T) on a cluster": 1.05, "HSE06-D3(BJ)": 1.07, "rev-vdW-DF2": 0.92, "RPBE": 1.38, "ωB97M-V on a cluster": 0.99}, {"member": "1, (*O)₂SiF₂, bond to *O (a back bond)", "note": "Its own record lists a doubt.", "r²SCAN+rVV10": 0.63, "CCSD(T) on a cluster": 0.82, "HSE06-D3(BJ)": 0.83, "rev-vdW-DF2": 0.64, "RPBE": 1.15, "ωB97M-V on a cluster": 0.75}, {"member": "2, (*O)SiF₃, bond to *O (a back bond)", "note": "Its own record lists a doubt.", "r²SCAN+rVV10": 0.52, "CCSD(T) on a cluster": 0.61, "HSE06-D3(BJ)": 0.67, "rev-vdW-DF2": 0.57, "RPBE": 1.01, "ωB97M-V on a cluster": 0.61}], "agreement": {"margin": 0.03, "all methods but CCSD(T) on a cluster and RPBE and ωB97M-V on a cluster": {"on_each_member's_sign": {"agree": 3, "disagree": 0}, "on_each_pair's_order": {"agree": 3, "disagree": 0}}, "all methods": {"on_each_member's_sign": {"agree": 3, "disagree": 0}, "on_each_pair's_order": {"agree": 3, "disagree": 0}}, "HSE06-D3(BJ) against r²SCAN+rVV10": {"on_each_member's_sign": {"agree": 3, "disagree": 0}, "on_each_pair's_order": {"agree": 3, "disagree": 0}, "mean_difference": 0.17, "mean_absolute_difference_as_percent_of_the_mean_size": 24.8, "mean_absolute_difference_in_changes_between_members_as_percent_of_their_mean_size": 12.8}, "rev-vdW-DF2 against r²SCAN+rVV10": {"on_each_member's_sign": {"agree": 3, "disagree": 0}, "on_each_pair's_order": {"agree": 3, "disagree": 0}, "mean_difference": 0.0233, "mean_absolute_difference_as_percent_of_the_mean_size": 3.4, "mean_absolute_difference_in_changes_between_members_as_percent_of_their_mean_size": 10.3}, "CCSD(T) on a cluster against r²SCAN+rVV10": {"on_each_member's_sign": {"agree": 3, "disagree": 0}, "on_each_pair's_order": {"agree": 3, "disagree": 0}, "mean_difference": 0.14, "mean_absolute_difference_as_percent_of_the_mean_size": 20.4, "mean_absolute_difference_in_changes_between_members_as_percent_of_their_mean_size": 25.6}, "RPBE against r²SCAN+rVV10": {"on_each_member's_sign": {"agree": 3, "disagree": 0}, "on_each_pair's_order": {"agree": 3, "disagree": 0}, "mean_difference": 0.493, "mean_absolute_difference_as_percent_of_the_mean_size": 71.8, "mean_absolute_difference_in_changes_between_members_as_percent_of_their_mean_size": 12.8}, "ωB97M-V on a cluster against r²SCAN+rVV10": {"on_each_member's_sign": {"agree": 3, "disagree": 0}, "on_each_pair's_order": {"agree": 3, "disagree": 0}, "mean_difference": 0.0967, "mean_absolute_difference_as_percent_of_the_mean_size": 14.1, "mean_absolute_difference_in_changes_between_members_as_percent_of_their_mean_size": 10.3}}}, {"quantity": "the largest rise on the whole way from the reactants to the products, any desorption included, in eV", "methods_and_checks": ["Plane-wave PAW DFT on slabs in VASP 6.6.1, with no zero-point terms. A learned potential proposed the structures, r²SCAN+rVV10 converged them, and any other method is a single point on those. Where 17 saddles from the same search were set against experiments, mostly for small molecules on silicon and metals, r²SCAN+rVV10's energy from the gas was off by 0.38 eV on average (70% of their mean size), and too low in 16. Against seven measured activation energies of eliminations from silanes, halodisilanes and germanes in the gas, r²SCAN+rVV10 with zero-point terms was off by 0.18 eV on average (8%), and missed our mark on the changes between like reactions (0.28 eV off, or about 100% of their mean size). On those molecules ωB97M-V (7%) and CCSD(T) (5%) met our marks. The highest step of one atom's removal didn't predict the measured activation energies of eight whole etches of Si and SiO₂, and missed our mark. Three of those, all by halogens or their atoms, had a stage for which no path to a stable product was found, and the other five were off by 0.8 eV on average (about 80%). These checks, and any counts of repeated searches, are from calculations in our DFT code, another code. The quickest 26 of 28 steps that were searched afresh in both codes had the same sort of outcome, though in one a search found only a part of the path. Their r²SCAN+rVV10 barriers and other energies differed by a mean 0.018 eV (under 2%), and by at most 0.05 eV but for two reaction energies (0.13 and 0.28 eV), whose searches probably found different products. The other 2 weren't compared. RPBE has no dispersion term, so can put a state that dispersion binds, as it does a large adsorbed molecule, far too high. The methods' agreement is therefore also counted without it. A value “on a cluster” is a hybrid's on the slab, corrected to the named method on a cluster that is cut from it, and so isn't independent of that hybrid's."], "members": [{"member": "0, (*O)₃SiF, bond to *O (a back bond)", "note": "Its own record lists a doubt. It counts from a form of the surface 0.25 eV below the prepared one.", "r²SCAN+rVV10": 0.91, "CCSD(T) on a cluster": 1.05, "HSE06-D3(BJ)": 1.07, "rev-vdW-DF2": 0.92, "RPBE": 1.45, "ωB97M-V on a cluster": 0.99}, {"member": "1, (*O)₂SiF₂, bond to *O (a back bond)", "note": "Its own record lists a doubt.", "r²SCAN+rVV10": 0.63, "CCSD(T) on a cluster": 0.82, "HSE06-D3(BJ)": 0.83, "rev-vdW-DF2": 0.64, "RPBE": 1.15, "ωB97M-V on a cluster": 0.75}, {"member": "2, (*O)SiF₃, bond to *O (a back bond)", "note": "Its own record lists a doubt. In r²SCAN+rVV10 its surface after the step lies 0.75 eV above the lowest product found, so a better way to the gas may need up to that much less.", "r²SCAN+rVV10": 0.8, "CCSD(T) on a cluster": 0.74, "HSE06-D3(BJ)": 0.79, "rev-vdW-DF2": 0.66, "RPBE": 1.09, "ωB97M-V on a cluster": 0.82}], "agreement": {"margin": 0.03, "all methods but CCSD(T) on a cluster and RPBE and ωB97M-V on a cluster": {"on_each_member's_sign": {"agree": 3, "disagree": 0}, "on_each_pair's_order": {"agree": 2, "disagree": 1}}, "all methods": {"on_each_member's_sign": {"agree": 3, "disagree": 0}, "on_each_pair's_order": {"agree": 2, "disagree": 1}}, "HSE06-D3(BJ) against r²SCAN+rVV10": {"on_each_member's_sign": {"agree": 3, "disagree": 0}, "on_each_pair's_order": {"agree": 2, "disagree": 1}, "mean_difference": 0.117, "mean_absolute_difference_as_percent_of_the_mean_size": 15.8, "mean_absolute_difference_in_changes_between_members_as_percent_of_their_mean_size": 75.0}, "rev-vdW-DF2 against r²SCAN+rVV10": {"on_each_member's_sign": {"agree": 3, "disagree": 0}, "on_each_pair's_order": {"agree": 2, "disagree": 0, "too_close_to_tell": 1}, "mean_difference": -0.04, "mean_absolute_difference_as_percent_of_the_mean_size": 6.8, "mean_absolute_difference_in_changes_between_members_as_percent_of_their_mean_size": 53.6}, "CCSD(T) on a cluster against r²SCAN+rVV10": {"on_each_member's_sign": {"agree": 3, "disagree": 0}, "on_each_pair's_order": {"agree": 2, "disagree": 1}, "mean_difference": 0.09, "mean_absolute_difference_as_percent_of_the_mean_size": 16.7, "mean_absolute_difference_in_changes_between_members_as_percent_of_their_mean_size": 89.3}, "RPBE against r²SCAN+rVV10": {"on_each_member's_sign": {"agree": 3, "disagree": 0}, "on_each_pair's_order": {"agree": 2, "disagree": 1}, "mean_difference": 0.45, "mean_absolute_difference_as_percent_of_the_mean_size": 57.7, "mean_absolute_difference_in_changes_between_members_as_percent_of_their_mean_size": 89.3}, "ωB97M-V on a cluster against r²SCAN+rVV10": {"on_each_member's_sign": {"agree": 3, "disagree": 0}, "on_each_pair's_order": {"agree": 3, "disagree": 0}, "mean_difference": 0.0733, "mean_absolute_difference_as_percent_of_the_mean_size": 9.4, "mean_absolute_difference_in_changes_between_members_as_percent_of_their_mean_size": 35.7}}}, {"quantity": "the saddle's energy from the gas, in eV", "methods_and_checks": ["Plane-wave PAW DFT on slabs in VASP 6.6.1, with no zero-point terms. A learned potential proposed the structures, r²SCAN+rVV10 converged them, and any other method is a single point on those. Where 17 saddles from the same search were set against experiments, mostly for small molecules on silicon and metals, r²SCAN+rVV10's energy from the gas was off by 0.38 eV on average (70% of their mean size), and too low in 16. Against seven measured activation energies of eliminations from silanes, halodisilanes and germanes in the gas, r²SCAN+rVV10 with zero-point terms was off by 0.18 eV on average (8%), and missed our mark on the changes between like reactions (0.28 eV off, or about 100% of their mean size). On those molecules ωB97M-V (7%) and CCSD(T) (5%) met our marks. The highest step of one atom's removal didn't predict the measured activation energies of eight whole etches of Si and SiO₂, and missed our mark. Three of those, all by halogens or their atoms, had a stage for which no path to a stable product was found, and the other five were off by 0.8 eV on average (about 80%). These checks, and any counts of repeated searches, are from calculations in our DFT code, another code. The quickest 26 of 28 steps that were searched afresh in both codes had the same sort of outcome, though in one a search found only a part of the path. Their r²SCAN+rVV10 barriers and other energies differed by a mean 0.018 eV (under 2%), and by at most 0.05 eV but for two reaction energies (0.13 and 0.28 eV), whose searches probably found different products. The other 2 weren't compared. RPBE has no dispersion term, so can put a state that dispersion binds, as it does a large adsorbed molecule, far too high. The methods' agreement is therefore also counted without it. A value “on a cluster” is a hybrid's on the slab, corrected to the named method on a cluster that is cut from it, and so isn't independent of that hybrid's."], "members": [{"member": "0, (*O)₃SiF, bond to *O (a back bond)", "note": "Its own record lists a doubt. It counts from a form of the surface 0.25 eV below the prepared one.", "r²SCAN+rVV10": 0.36, "CCSD(T) on a cluster": 0.54, "HSE06-D3(BJ)": 0.55, "rev-vdW-DF2": 0.44, "RPBE": 1.45, "ωB97M-V on a cluster": 0.47}, {"member": "1, (*O)₂SiF₂, bond to *O (a back bond)", "note": "Its own record lists a doubt.", "r²SCAN+rVV10": 0.02, "CCSD(T) on a cluster": 0.26, "HSE06-D3(BJ)": 0.25, "rev-vdW-DF2": 0.07, "RPBE": 1.17, "ωB97M-V on a cluster": 0.18}, {"member": "2, (*O)SiF₃, bond to *O (a back bond)", "note": "Its own record lists a doubt.", "r²SCAN+rVV10": 0.02, "CCSD(T) on a cluster": 0.2, "HSE06-D3(BJ)": 0.25, "rev-vdW-DF2": 0.15, "RPBE": 1.09, "ωB97M-V on a cluster": 0.19}], "agreement": {"margin": 0.03, "all methods but CCSD(T) on a cluster and RPBE and ωB97M-V on a cluster": {"on_each_member's_sign": {"agree": 1, "disagree": 0, "too_close_to_tell": 2}, "on_each_pair's_order": {"agree": 2, "disagree": 0, "too_close_to_tell": 1}}, "all methods": {"on_each_member's_sign": {"agree": 1, "disagree": 0, "too_close_to_tell": 2}, "on_each_pair's_order": {"agree": 2, "disagree": 1}}, "HSE06-D3(BJ) against r²SCAN+rVV10": {"on_each_member's_sign": {"agree": 1, "disagree": 0, "too_close_to_tell": 2}, "on_each_pair's_order": {"agree": 2, "disagree": 0, "too_close_to_tell": 1}, "mean_difference": 0.217, "mean_absolute_difference_as_percent_of_the_mean_size": 162.5, "mean_absolute_difference_in_changes_between_members_as_percent_of_their_mean_size": 11.8}, "rev-vdW-DF2 against r²SCAN+rVV10": {"on_each_member's_sign": {"agree": 1, "disagree": 0, "too_close_to_tell": 2}, "on_each_pair's_order": {"agree": 2, "disagree": 0, "too_close_to_tell": 1}, "mean_difference": 0.0867, "mean_absolute_difference_as_percent_of_the_mean_size": 65.0, "mean_absolute_difference_in_changes_between_members_as_percent_of_their_mean_size": 23.5}, "CCSD(T) on a cluster against r²SCAN+rVV10": {"on_each_member's_sign": {"agree": 1, "disagree": 0, "too_close_to_tell": 2}, "on_each_pair's_order": {"agree": 2, "disagree": 0, "too_close_to_tell": 1}, "mean_difference": 0.2, "mean_absolute_difference_as_percent_of_the_mean_size": 150.0, "mean_absolute_difference_in_changes_between_members_as_percent_of_their_mean_size": 17.6}, "RPBE against r²SCAN+rVV10": {"on_each_member's_sign": {"agree": 1, "disagree": 0, "too_close_to_tell": 2}, "on_each_pair's_order": {"agree": 2, "disagree": 0, "too_close_to_tell": 1}, "mean_difference": 1.1, "mean_absolute_difference_as_percent_of_the_mean_size": 827.5, "mean_absolute_difference_in_changes_between_members_as_percent_of_their_mean_size": 23.5}, "ωB97M-V on a cluster against r²SCAN+rVV10": {"on_each_member's_sign": {"agree": 1, "disagree": 0, "too_close_to_tell": 2}, "on_each_pair's_order": {"agree": 2, "disagree": 0, "too_close_to_tell": 1}, "mean_difference": 0.147, "mean_absolute_difference_as_percent_of_the_mean_size": 110.0, "mean_absolute_difference_in_changes_between_members_as_percent_of_their_mean_size": 17.6}}}, {"quantity": "the adsorption energy, in eV", "methods_and_checks": ["Plane-wave PAW DFT on slabs in VASP 6.6.1, with no zero-point terms. A learned potential proposed the structures, r²SCAN+rVV10 converged them, and any other method is a single point on those. Where 17 saddles from the same search were set against experiments, mostly for small molecules on silicon and metals, r²SCAN+rVV10's energy from the gas was off by 0.38 eV on average (70% of their mean size), and too low in 16. Against seven measured activation energies of eliminations from silanes, halodisilanes and germanes in the gas, r²SCAN+rVV10 with zero-point terms was off by 0.18 eV on average (8%), and missed our mark on the changes between like reactions (0.28 eV off, or about 100% of their mean size). On those molecules ωB97M-V (7%) and CCSD(T) (5%) met our marks. The highest step of one atom's removal didn't predict the measured activation energies of eight whole etches of Si and SiO₂, and missed our mark. Three of those, all by halogens or their atoms, had a stage for which no path to a stable product was found, and the other five were off by 0.8 eV on average (about 80%). These checks, and any counts of repeated searches, are from calculations in our DFT code, another code. The quickest 26 of 28 steps that were searched afresh in both codes had the same sort of outcome, though in one a search found only a part of the path. Their r²SCAN+rVV10 barriers and other energies differed by a mean 0.018 eV (under 2%), and by at most 0.05 eV but for two reaction energies (0.13 and 0.28 eV), whose searches probably found different products. The other 2 weren't compared. RPBE has no dispersion term, so can put a state that dispersion binds, as it does a large adsorbed molecule, far too high. The methods' agreement is therefore also counted without it. A value “on a cluster” is a hybrid's on the slab, corrected to the named method on a cluster that is cut from it, and so isn't independent of that hybrid's."], "members": [{"member": "0, (*O)₃SiF, bond to *O (a back bond)", "note": "Its own record lists a doubt. It counts from a form of the surface 0.25 eV below the prepared one.", "r²SCAN+rVV10": -0.55, "CCSD(T) on a cluster": -0.51, "HSE06-D3(BJ)": -0.52, "rev-vdW-DF2": -0.49, "RPBE": 0.07, "ωB97M-V on a cluster": -0.52}, {"member": "1, (*O)₂SiF₂, bond to *O (a back bond)", "note": "Its own record lists a doubt.", "r²SCAN+rVV10": -0.61, "CCSD(T) on a cluster": -0.57, "HSE06-D3(BJ)": -0.58, "rev-vdW-DF2": -0.56, "RPBE": 0.02, "ωB97M-V on a cluster": -0.57}, {"member": "2, (*O)SiF₃, bond to *O (a back bond)", "note": "Its own record lists a doubt.", "r²SCAN+rVV10": -0.49, "CCSD(T) on a cluster": -0.41, "HSE06-D3(BJ)": -0.42, "rev-vdW-DF2": -0.42, "RPBE": 0.08, "ωB97M-V on a cluster": -0.43}], "agreement": {"margin": 0.03, "all methods but CCSD(T) on a cluster and RPBE and ωB97M-V on a cluster": {"on_each_member's_sign": {"agree": 3, "disagree": 0}, "on_each_pair's_order": {"agree": 3, "disagree": 0}}, "all methods": {"on_each_member's_sign": {"agree": 0, "disagree": 2, "too_close_to_tell": 1}, "on_each_pair's_order": {"agree": 2, "disagree": 0, "too_close_to_tell": 1}}, "HSE06-D3(BJ) against r²SCAN+rVV10": {"on_each_member's_sign": {"agree": 3, "disagree": 0}, "on_each_pair's_order": {"agree": 3, "disagree": 0}, "mean_difference": 0.0433, "mean_absolute_difference_as_percent_of_the_mean_size": 7.9, "mean_absolute_difference_in_changes_between_members_as_percent_of_their_mean_size": 33.3}, "rev-vdW-DF2 against r²SCAN+rVV10": {"on_each_member's_sign": {"agree": 3, "disagree": 0}, "on_each_pair's_order": {"agree": 3, "disagree": 0}, "mean_difference": 0.06, "mean_absolute_difference_as_percent_of_the_mean_size": 10.9, "mean_absolute_difference_in_changes_between_members_as_percent_of_their_mean_size": 16.7}, "CCSD(T) on a cluster against r²SCAN+rVV10": {"on_each_member's_sign": {"agree": 3, "disagree": 0}, "on_each_pair's_order": {"agree": 3, "disagree": 0}, "mean_difference": 0.0533, "mean_absolute_difference_as_percent_of_the_mean_size": 9.7, "mean_absolute_difference_in_changes_between_members_as_percent_of_their_mean_size": 33.3}, "RPBE against r²SCAN+rVV10": {"on_each_member's_sign": {"agree": 0, "disagree": 2, "too_close_to_tell": 1}, "on_each_pair's_order": {"agree": 2, "disagree": 0, "too_close_to_tell": 1}, "mean_difference": 0.607, "mean_absolute_difference_as_percent_of_the_mean_size": 110.3, "mean_absolute_difference_in_changes_between_members_as_percent_of_their_mean_size": 50.0}, "ωB97M-V on a cluster against r²SCAN+rVV10": {"on_each_member's_sign": {"agree": 3, "disagree": 0}, "on_each_pair's_order": {"agree": 3, "disagree": 0}, "mean_difference": 0.0433, "mean_absolute_difference_as_percent_of_the_mean_size": 7.9, "mean_absolute_difference_in_changes_between_members_as_percent_of_their_mean_size": 25.0}}}, {"quantity": "the reaction energy, in eV", "methods_and_checks": ["Plane-wave PAW DFT on slabs in VASP 6.6.1, with no zero-point terms. A learned potential proposed the structures, r²SCAN+rVV10 converged them, and any other method is a single point on those. Where 17 saddles from the same search were set against experiments, mostly for small molecules on silicon and metals, r²SCAN+rVV10's energy from the gas was off by 0.38 eV on average (70% of their mean size), and too low in 16. Against seven measured activation energies of eliminations from silanes, halodisilanes and germanes in the gas, r²SCAN+rVV10 with zero-point terms was off by 0.18 eV on average (8%), and missed our mark on the changes between like reactions (0.28 eV off, or about 100% of their mean size). On those molecules ωB97M-V (7%) and CCSD(T) (5%) met our marks. The highest step of one atom's removal didn't predict the measured activation energies of eight whole etches of Si and SiO₂, and missed our mark. Three of those, all by halogens or their atoms, had a stage for which no path to a stable product was found, and the other five were off by 0.8 eV on average (about 80%). These checks, and any counts of repeated searches, are from calculations in our DFT code, another code. The quickest 26 of 28 steps that were searched afresh in both codes had the same sort of outcome, though in one a search found only a part of the path. Their r²SCAN+rVV10 barriers and other energies differed by a mean 0.018 eV (under 2%), and by at most 0.05 eV but for two reaction energies (0.13 and 0.28 eV), whose searches probably found different products. The other 2 weren't compared. RPBE has no dispersion term, so can put a state that dispersion binds, as it does a large adsorbed molecule, far too high. The methods' agreement is therefore also counted without it. A value “on a cluster” is a hybrid's on the slab, corrected to the named method on a cluster that is cut from it, and so isn't independent of that hybrid's."], "members": [{"member": "0, (*O)₃SiF, bond to *O (a back bond)", "note": "Its own record lists a doubt. It counts from a form of the surface 0.25 eV below the prepared one. It's to the lowest product found, which is at another bond or site than the path. The path's own is +0.16 eV in r²SCAN+rVV10.", "r²SCAN+rVV10": -1.71, "HSE06-D3(BJ)": -1.61, "rev-vdW-DF2": -1.59, "RPBE": -0.95}, {"member": "1, (*O)₂SiF₂, bond to *O (a back bond)", "note": "Its own record lists a doubt. It's to the lowest product found, which is at another bond or site than the path. The path's own is -0.38 eV in r²SCAN+rVV10.", "r²SCAN+rVV10": -0.84, "HSE06-D3(BJ)": -0.73, "rev-vdW-DF2": -0.72, "RPBE": -0.13}, {"member": "2, (*O)SiF₃, bond to *O (a back bond)", "note": "Its own record lists a doubt. It's to the lowest product found. The path's own is +0.31 eV in r²SCAN+rVV10.", "r²SCAN+rVV10": -0.45, "HSE06-D3(BJ)": -0.38, "rev-vdW-DF2": -0.46, "RPBE": -0.33}], "agreement": {"margin": 0.03, "all methods but RPBE": {"on_each_member's_sign": {"agree": 3, "disagree": 0}, "on_each_pair's_order": {"agree": 3, "disagree": 0}}, "all methods": {"on_each_member's_sign": {"agree": 3, "disagree": 0}, "on_each_pair's_order": {"agree": 2, "disagree": 1}}, "HSE06-D3(BJ) against r²SCAN+rVV10": {"on_each_member's_sign": {"agree": 3, "disagree": 0}, "on_each_pair's_order": {"agree": 3, "disagree": 0}, "mean_difference": 0.0933, "mean_absolute_difference_as_percent_of_the_mean_size": 9.3, "mean_absolute_difference_in_changes_between_members_as_percent_of_their_mean_size": 3.2}, "rev-vdW-DF2 against r²SCAN+rVV10": {"on_each_member's_sign": {"agree": 3, "disagree": 0}, "on_each_pair's_order": {"agree": 3, "disagree": 0}, "mean_difference": 0.0767, "mean_absolute_difference_as_percent_of_the_mean_size": 8.3, "mean_absolute_difference_in_changes_between_members_as_percent_of_their_mean_size": 10.3}, "RPBE against r²SCAN+rVV10": {"on_each_member's_sign": {"agree": 3, "disagree": 0}, "on_each_pair's_order": {"agree": 2, "disagree": 1}, "mean_difference": 0.53, "mean_absolute_difference_as_percent_of_the_mean_size": 53.0, "mean_absolute_difference_in_changes_between_members_as_percent_of_their_mean_size": 50.8}}}]}